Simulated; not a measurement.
{"material": "YCu₂ on AlN(000-1)", "family": "contacts to nitride semiconductors", "design": {"semiconductor": "AlN", "face": "(000-1)", "contact": "YCu2"}, "name": "YCu₂ on AlN(000-1)", "semiconductor": "AlN", "semiconductor_face": "(000-1)", "contact": "YCu2", "contact_structure": "relaxed from COD 2310298", "contact_space_group": "Imma", "spin": "none, so any magnetic order is left out", "terminating_element": null, "segregated_element": null, "method": "Periodic cells of alternating semiconductor and contact, each with two interfaces and its own orientation of the contact, which takes the strain. The learned potential PET-MAD chose each cell's endings and arrangement. Our DFT code then relaxed all but the semiconductor's middle in r²SCAN (PAW, 480 eV). A barrier joins r²SCAN's Fermi level to the bulk's HSE06 band edges through the electrostatic potential in that middle, with spin–orbit coupling in the valence edge. It is the named face's, and the interface energy is the mean of that face's and the opposite one's. The interface energy is against the bulk semiconductor and the strained contact, whose strain energy is the learned potential's, at the chemical potentials given, which are in the middle of any range that is left free, and against the pure element for any added atoms. That with no reservoir has each cell at the potentials that favour it least, of those that the two crystals allow. A relaxation has settled once its forces are under 0.12 eV/Å and the next step promises under 0.03 eV, or once they are under 0.35 eV/Å and two steps have gained under 0.03 eV.", "check_against_measurements": {"summary": "This method failed its comparison with measurements on such contacts. Against published electron barriers of 13 contacts on GaN and AlN, it was 1.16 eV off (root mean square), though studies of n-type and p-type layers differ by more than that among themselves. Within one study, the difference between two contacts was 1.00 eV off, which is worse than the 0.42 eV of predicting none. AlGaN₂, BN, most compounds and interface energies are unchecked. That comparison came before the search was made to favour stoichiometric faces, and a rerun of most of its cases was still worse than predicting none. The calculated gaps of GaN and AlN are 3.15 and 5.61 eV, against a measured 3.43 (Liu et al., MRS Proceedings) and 6.02 (Physical Review B 82, 075208, 2010). So these values are this method's, and aren't known to be a real contact's.", "properties": {}}, "notes": ["on this polar face the barrier is rough, as the potential's slope in the semiconductor's middle is followed in a straight line to the face", "every interface is clean and at 0 K; the search lets the outer 3 to 4 Å of each crystal mix, which for a reactive metal can take up most or all of the contact, as that may be only 11 Å thick", "the search is short and can miss the lowest arrangement, and the barriers have no image lowering or band bending", "the k-mesh is shifted to leave out the zone's centre, so states at a band's very edge aren't sampled; a negative barrier means that the Fermi level lies in the band, and its size is rough", "VASP supplied the band edges' small steps from the k-mesh to the true extrema, and the spin–orbit shift", "in choosing the cells, any more or less N than a stoichiometric face has was priced at whichever end of the semiconductor's range of chemical potentials favours it least", "the search could add or remove outer atoms, so the element that meets the contact needn't be the one that usually ends this face"], "electron_barrier_eV": 2.38, "hole_barrier_eV": 3.23, "hse06_band_gap_eV": 5.61, "interface_energy_J_per_m2": 1.33, "interface_energy_with_no_reservoir_J_per_m2": 1.44, "values_are": "means over the cells", "cells_without_a_result": 0, "barrier_standard_error_eV": 0.14, "barrier_standard_error_is": "from the 0.27 eV by which such a contact's cells usually scatter", "chemical_potentials_against_the_elements_eV": {"Al": -1.63, "N": -1.63, "Y": -0.39, "Cu": -0.19}, "cells": [{"contact_face": "(010)", "contact_strains_percent": [-1.6, -3.7], "area_angstrom2": 58.5, "formula": "Al63Cu27N63Y16", "electron_barrier_eV": 2.39, "hole_barrier_eV": 3.21, "interface_energy_J_per_m2": 1.2, "rough_electron_barrier_at_the_opposite_face_eV": 2.67, "k_mesh": [4, 4, 1], "largest_force_eV_per_angstrom": 0.099, "relaxation_settled": true, "thickest_mixed_layer_angstrom": 0.0, "contact_atoms": 43, "contact_atoms_over_3.6_angstrom_from_the_semiconductors": 32, "structure_from_the_learned_potential": {"lattice_angstrom": [[6.212, 5.38, 0.0], [-7.765, 2.69, 0.0], [5.117, -0.141, 36.105]], "species": ["Cu", "Cu", "Cu", "Cu", "Y", "Y", "Y", "Y", "Cu", "Cu", "Cu", "Al", "Al", "Al", "Al", "Al", "Al", "Al", "N", "N", "N", "N", "N", "N", "N", "Al", "Al", "Al", "Al", "Al", "Al", "Al", "N", "N", "N", "N", "N", "N", "N", "Al", "Al", "Al", "Al", "Al", "Al", "Al", "N", "N", "N", "N", "N", "N", "N", "Al", "Al", "Al", "Al", "Al", "Al", "Al", "N", "N", "N", "N", "N", "N", "N", "Al", "Al", "Al", "Al", "Al", "Al", "Al", "N", "N", "N", "N", "N", "N", "N", "Al", "Al", "Al", "Al", "Al", "Al", "Al", "N", "N", "N", "N", "N", "N", "N", "Al", "Al", "Al", "Al", "Al", "Al", "Al", "N", "N", "N", "N", "N", "N", "N", "Al", "Al", "Al", "Al", "Al", "Al", "Al", "N", "N", "N", "N", "N", "N", "N", "Al", "Al", "Al", "Al", "Al", "Al", "Al", "N", "N", "N", "N", "N", "N", "N", "Y", "Y", "Y", "Y", "Cu", "Cu", "Cu", "Cu", "Cu", "Cu", "Cu", "Cu", "Y", "Y", "Y", "Y", "Cu", "Cu", "Cu", "Cu", "Cu", "Cu", "Cu", "Cu", "Y", "Y", "Y", "Y", "Cu", "Cu", "Cu", "Cu"], "cartesian_positions_angstrom": [[2.81, 6.471, -14.773], [-0.237, 3.676, -14.554], [-2.726, 3.426, -14.528], [0.551, 6.034, -14.511], [2.515, 3.935, -13.168], [-1.714, 5.912, -13.04], [-5.75, 3.381, -13.092], [-1.358, 1.234, -12.999], [2.037, 6.586, -12.352], [-0.123, 3.623, -12.128], [-3.029, 3.546, -12.096], [-1.531, 8.047, -10.402], [1.497, 2.679, -10.299], [3.099, 5.432, -10.311], [-3.174, 5.349, -10.268], [0.061, 5.367, -10.232], [-4.606, 2.644, -10.19], [-1.55, 2.753, -10.138], [-1.561, 6.244, -9.763], [-6.186, 3.565, -9.73], [3.066, 3.611, -9.73], [-1.523, 0.916, -9.727], [1.556, 6.265, -9.575], [-3.116, 3.593, -9.564], [0.012, 3.597, -9.573], [-1.554, 6.276, -7.789], [3.096, 3.595, -7.776], [-6.211, 3.582, -7.778], [-1.545, 0.888, -7.773], [1.554, 6.272, -7.691], [0.007, 3.589, -7.682], [-3.111, 3.593, -7.674], [-1.548, 8.064, -7.214], [-3.108, 5.403, -7.192], [3.121, 5.375, -7.181], [1.566, 2.679, -7.183], [-4.672, 2.694, -7.16], [-1.551, 2.674, -7.168], [-0.016, 5.387, -7.161], [-4.666, 2.693, -5.252], [-3.104, 5.392, -5.268], [-1.551, 2.68, -5.253], [-0.008, 5.384, -5.251], [0.002, -0.001, -5.281], [1.562, 2.684, -5.263], [3.113, 5.375, -5.264], [-6.218, 3.585, -4.687], [3.107, 3.585, -4.688], [-3.105, 3.591, -4.698], [-1.556, 6.282, -4.687], [-1.549, 0.89, -4.689], [0.003, 3.584, -4.696], [1.556, 6.274, -4.693], [-6.212, 3.586, -2.781], [3.106, 3.586, -2.781], [-3.106, 3.586, -2.781], [-1.553, 6.276, -2.781], [-1.553, 0.897, -2.781], [0.0, 3.586, -2.781], [1.553, 6.276, -2.781], [-4.659, 2.69, -2.193], [-3.106, 5.38, -2.193], [-1.553, 2.69, -2.193], [0.0, 5.38, -2.193], [0.0, 0.0, -2.193], [1.553, 2.69, -2.193], [3.106, 5.38, -2.193], [-4.659, 2.69, -0.294], [-3.106, 5.38, -0.294], [-1.553, 2.69, -0.294], [0.0, 5.38, -0.294], [0.0, 0.0, -0.294], [1.553, 2.69, -0.294], [3.106, 5.38, -0.294], [-6.212, 3.586, 0.294], [3.106, 3.586, 0.294], [-3.106, 3.586, 0.294], [-1.553, 6.276, 0.294], [-1.553, 0.897, 0.294], [0.0, 3.586, 0.294], [1.553, 6.276, 0.294], [-6.212, 3.586, 2.193], [3.106, 3.586, 2.193], [-3.106, 3.586, 2.193], [-1.553, 6.276, 2.193], [-1.553, 0.897, 2.193], [0.0, 3.586, 2.193], [1.553, 6.276, 2.193], [-4.659, 2.69, 2.781], [-3.106, 5.38, 2.781], [-1.553, 2.69, 2.781], [0.0, 5.38, 2.781], [0.0, 0.0, 2.781], [1.553, 2.69, 2.781], [3.106, 5.38, 2.781], [-4.658, 2.694, 4.67], [-3.101, 5.378, 4.674], [-1.553, 2.692, 4.676], [-0.0, 5.376, 4.675], [0.003, 0.0, 4.669], [1.551, 2.687, 4.669], [3.107, 5.381, 4.668], [-6.211, 3.586, 5.288], [3.104, 3.584, 5.267], [-3.11, 3.586, 5.292], [-1.549, 6.281, 5.287], [-1.55, 0.896, 5.274], [0.003, 3.58, 5.291], [1.552, 6.28, 5.271], [3.112, 3.576, 7.138], [1.538, 6.281, 7.145], [-1.548, 0.908, 7.151], [-1.54, 6.287, 7.175], [-6.21, 3.585, 7.172], [0.001, 3.568, 7.182], [-3.116, 3.59, 7.185], [3.1, 5.378, 7.727], [-3.099, 5.401, 7.765], [0.011, 5.365, 7.769], [-1.568, 2.683, 7.784], [-0.002, 0.022, 7.805], [1.58, 2.679, 7.802], [-4.676, 2.678, 7.809], [3.076, 5.382, 9.563], [-3.051, 5.449, 9.638], [0.028, 5.295, 9.646], [-1.62, 2.696, 9.676], [1.623, 2.69, 9.683], [-0.044, 0.042, 9.688], [-4.666, 2.658, 9.698], [-3.149, 3.647, 10.254], [0.004, 3.508, 10.256], [-1.483, 6.298, 10.268], [-1.615, 0.902, 10.365], [1.544, 6.238, 10.373], [3.156, 3.621, 10.386], [-6.22, 3.58, 10.506], [-0.306, 6.89, 12.12], [0.115, 2.413, 12.233], [-3.961, 4.324, 12.253], [3.309, 5.387, 12.259], [-1.399, 4.56, 13.868], [0.941, 4.954, 13.957], [-2.169, 2.313, 13.952], [-4.477, 1.879, 14.025], [-2.947, 6.334, 14.19], [-0.626, 0.475, 14.287], [2.475, 3.206, 14.354], [-6.059, 3.641, 14.388], [-0.001, 2.902, 15.866], [3.142, 5.597, 15.907], [-3.557, 3.978, 15.876], [-0.511, 6.597, 15.843], [-0.621, 0.524, 17.325], [2.47, 3.205, 17.309], [-6.032, 3.619, 17.255], [-2.94, 6.334, 17.371], [0.958, 4.976, 17.981], [-2.162, 2.284, 18.017], [-1.405, 4.554, 17.958], [-4.502, 1.863, 17.972], [-3.942, 4.318, 19.421], [-0.788, 7.012, 19.385], [0.334, 2.534, 19.414], [3.487, 5.198, 19.483], [-4.475, 1.846, 20.789], [-1.413, 4.554, 20.619], [-2.162, 2.281, 20.798], [0.932, 4.983, 20.716]]}, "structure_relaxed_in_r2scan": {"lattice_angstrom": [[6.212, 5.38, 0.0], [-7.765, 2.69, 0.0], [5.157, -0.159, 36.313]], "species": ["Cu", "Cu", "Cu", "Cu", "Y", "Y", "Y", "Y", "Cu", "Cu", "Cu", "Al", "Al", "Al", "Al", "Al", "Al", "Al", "N", "N", "N", "N", "N", "N", "N", "Al", "Al", "Al", "Al", "Al", "Al", "Al", "N", "N", "N", "N", "N", "N", "N", "Al", "Al", "Al", "Al", "Al", "Al", "Al", "N", "N", "N", "N", "N", "N", "N", "Al", "Al", "Al", "Al", "Al", "Al", "Al", "N", "N", "N", "N", "N", "N", "N", "Al", "Al", "Al", "Al", "Al", "Al", "Al", "N", "N", "N", "N", "N", "N", "N", "Al", "Al", "Al", "Al", "Al", "Al", "Al", "N", "N", "N", "N", "N", "N", "N", "Al", "Al", "Al", "Al", "Al", "Al", "Al", "N", "N", "N", "N", "N", "N", "N", "Al", "Al", "Al", "Al", "Al", "Al", "Al", "N", "N", "N", "N", "N", "N", "N", "Al", "Al", "Al", "Al", "Al", "Al", "Al", "N", "N", "N", "N", "N", "N", "N", "Y", "Y", "Y", "Y", "Cu", "Cu", "Cu", "Cu", "Cu", "Cu", "Cu", "Cu", "Y", "Y", "Y", "Y", "Cu", "Cu", "Cu", "Cu", "Cu", "Cu", "Cu", "Cu", "Y", "Y", "Y", "Y", "Cu", "Cu", "Cu", "Cu"], "cartesian_positions_angstrom": [[2.746, 6.518, -14.866], [-0.311, 3.73, -14.706], [-2.743, 3.438, -14.678], [0.479, 6.075, -14.675], [2.326, 4.024, -13.317], [-1.772, 5.91, -13.14], [-5.71, 3.397, -13.181], [-1.384, 1.291, -13.111], [2.017, 6.61, -12.421], [-0.205, 3.636, -12.198], [-3.02, 3.547, -12.187], [-1.534, 8.056, -10.418], [1.501, 2.69, -10.31], [3.098, 5.412, -10.346], [-3.173, 5.328, -10.281], [0.045, 5.367, -10.267], [-4.598, 2.652, -10.241], [-1.558, 2.753, -10.182], [-1.568, 6.253, -9.757], [-6.19, 3.569, -9.729], [3.075, 3.601, -9.708], [-1.532, 0.912, -9.728], [1.555, 6.264, -9.595], [-3.114, 3.587, -9.546], [0.009, 3.596, -9.576], [-1.556, 6.274, -7.808], [3.094, 3.594, -7.789], [-6.209, 3.58, -7.799], [-1.549, 0.893, -7.796], [1.553, 6.274, -7.724], [0.002, 3.588, -7.705], [-3.111, 3.59, -7.687], [-1.552, 8.065, -7.208], [-3.109, 5.403, -7.176], [3.117, 5.378, -7.174], [1.561, 2.678, -7.172], [-4.674, 2.691, -7.147], [-1.552, 2.673, -7.149], [-0.015, 5.388, -7.154], [-4.669, 2.691, -5.259], [-3.107, 5.392, -5.274], [-1.552, 2.68, -5.257], [-0.007, 5.386, -5.261], [-0.001, -0.002, -5.292], [1.559, 2.684, -5.271], [3.112, 5.377, -5.273], [-6.221, 3.585, -4.677], [3.104, 3.587, -4.677], [-3.107, 3.591, -4.685], [-1.557, 6.282, -4.677], [-1.549, 0.89, -4.678], [0.003, 3.586, -4.683], [1.556, 6.274, -4.68], [-6.212, 3.586, -2.781], [3.106, 3.586, -2.781], [-3.106, 3.586, -2.781], [-1.553, 6.276, -2.781], [-1.553, 0.897, -2.781], [0.0, 3.586, -2.781], [1.553, 6.276, -2.781], [-4.659, 2.69, -2.193], [-3.106, 5.38, -2.193], [-1.553, 2.69, -2.193], [0.0, 5.38, -2.193], [0.0, 0.0, -2.193], [1.553, 2.69, -2.193], [3.106, 5.38, -2.193], [-4.659, 2.69, -0.294], [-3.106, 5.38, -0.294], [-1.553, 2.69, -0.294], [0.0, 5.38, -0.294], [0.0, 0.0, -0.294], [1.553, 2.69, -0.294], [3.106, 5.38, -0.294], [-6.212, 3.586, 0.294], [3.106, 3.586, 0.294], [-3.106, 3.586, 0.294], [-1.553, 6.276, 0.294], [-1.553, 0.897, 0.294], [0.0, 3.586, 0.294], [1.553, 6.276, 0.294], [-6.212, 3.586, 2.193], [3.106, 3.586, 2.193], [-3.106, 3.586, 2.193], [-1.553, 6.276, 2.193], [-1.553, 0.897, 2.193], [0.0, 3.586, 2.193], [1.553, 6.276, 2.193], [-4.659, 2.69, 2.781], [-3.106, 5.38, 2.781], [-1.553, 2.69, 2.781], [0.0, 5.38, 2.781], [0.0, 0.0, 2.781], [1.553, 2.69, 2.781], [3.106, 5.38, 2.781], [-4.658, 2.693, 4.678], [-3.101, 5.379, 4.684], [-1.555, 2.693, 4.685], [-0.002, 5.375, 4.684], [0.002, -0.001, 4.678], [1.55, 2.687, 4.677], [3.105, 5.38, 4.678], [-6.212, 3.585, 5.276], [3.104, 3.583, 5.257], [-3.111, 3.587, 5.282], [-1.548, 6.281, 5.279], [-1.55, 0.896, 5.263], [0.002, 3.58, 5.282], [1.55, 6.28, 5.261], [3.112, 3.575, 7.144], [1.536, 6.281, 7.15], [-1.548, 0.909, 7.155], [-1.539, 6.286, 7.185], [-6.211, 3.585, 7.172], [-0.0, 3.566, 7.19], [-3.116, 3.592, 7.192], [3.099, 5.379, 7.696], [-3.099, 5.4, 7.748], [0.01, 5.362, 7.75], [-1.57, 2.685, 7.765], [-0.002, 0.022, 7.776], [1.578, 2.678, 7.777], [-4.676, 2.681, 7.782], [3.075, 5.381, 9.541], [-3.056, 5.45, 9.645], [0.03, 5.301, 9.649], [-1.62, 2.692, 9.679], [1.622, 2.684, 9.678], [-0.039, 0.046, 9.68], [-4.677, 2.656, 9.692], [-3.154, 3.645, 10.223], [0.004, 3.507, 10.229], [-1.48, 6.303, 10.231], [-1.619, 0.895, 10.306], [1.551, 6.236, 10.319], [3.151, 3.627, 10.326], [-6.22, 3.582, 10.451], [-0.372, 6.881, 12.153], [0.125, 2.475, 12.258], [-3.935, 4.258, 12.272], [3.303, 5.381, 12.234], [-1.399, 4.544, 13.867], [0.929, 4.941, 13.95], [-2.185, 2.3, 13.945], [-4.483, 1.863, 14.02], [-2.965, 6.328, 14.13], [-0.617, 0.459, 14.234], [2.466, 3.195, 14.272], [-6.066, 3.623, 14.344], [-0.024, 2.869, 15.923], [3.157, 5.564, 15.954], [-3.567, 3.99, 15.932], [-0.516, 6.591, 15.896], [-0.626, 0.513, 17.42], [2.455, 3.198, 17.401], [-6.045, 3.61, 17.34], [-2.955, 6.333, 17.475], [0.948, 4.964, 18.028], [-2.182, 2.279, 18.073], [-1.406, 4.539, 18.043], [-4.494, 1.85, 18.021], [-3.965, 4.291, 19.485], [-0.755, 6.985, 19.471], [0.3, 2.551, 19.515], [3.472, 5.241, 19.574], [-4.496, 1.841, 20.948], [-1.445, 4.571, 20.792], [-2.204, 2.317, 20.973], [0.91, 4.979, 20.921]]}}, {"contact_face": "(101)", "contact_strains_percent": [3.8, -2.2], "area_angstrom2": 58.5, "formula": "Al63Cu28N63Y16", "electron_barrier_eV": 2.4, "hole_barrier_eV": 3.2, "interface_energy_J_per_m2": 1.37, "rough_electron_barrier_at_the_opposite_face_eV": 2.8, "k_mesh": [6, 4, 1], "largest_force_eV_per_angstrom": 0.095, "relaxation_settled": true, "thickest_mixed_layer_angstrom": 0.0, "contact_atoms": 44, "contact_atoms_over_3.6_angstrom_from_the_semiconductors": 29, "structure_from_the_learned_potential": {"lattice_angstrom": [[4.659, 2.69, 0.0], [-7.765, 8.069, 0.0], [-1.189, 0.048, 36.614]], "species": ["Cu", "Cu", "Cu", "Cu", "Y", "Y", "Y", "Y", "Cu", "Cu", "Cu", "Cu", "Al", "Al", "Al", "Al", "Al", "Al", "Al", "N", "N", "N", "N", "N", "N", "N", "Al", "Al", "Al", "Al", "Al", "Al", "Al", "N", "N", "N", "N", "N", "N", "N", "Al", "Al", "Al", "Al", "Al", "Al", "Al", "N", "N", "N", "N", "N", "N", "N", "Al", "Al", "Al", "Al", "Al", "Al", "Al", "N", "N", "N", "N", "N", "N", "N", "Al", "Al", "Al", "Al", "Al", "Al", "Al", "N", "N", "N", "N", "N", "N", "N", "Al", "Al", "Al", "Al", "Al", "Al", "Al", "N", "N", "N", "N", "N", "N", "N", "Al", "Al", "Al", "Al", "Al", "Al", "Al", "N", "N", "N", "N", "N", "N", "N", "Al", "Al", "Al", "Al", "Al", "Al", "Al", "N", "N", "N", "N", "N", "N", "N", "Al", "Al", "Al", "Al", "Al", "Al", "Al", "N", "N", "N", "N", "N", "N", "N", "Y", "Y", "Y", "Y", "Cu", "Cu", "Cu", "Cu", "Cu", "Cu", "Cu", "Cu", "Y", "Y", "Y", "Y", "Cu", "Cu", "Cu", "Cu", "Cu", "Cu", "Cu", "Cu", "Y", "Y", "Y", "Y", "Cu", "Cu", "Cu", "Cu"], "cartesian_positions_angstrom": [[1.226, 3.383, -14.825], [-2.832, 9.92, -14.754], [-1.152, 4.498, -14.751], [-5.042, 6.181, -14.63], [-2.414, 7.064, -13.588], [-0.938, 1.673, -13.589], [-5.31, 9.09, -13.338], [0.918, 6.395, -13.364], [0.954, 3.597, -12.47], [-2.388, 9.719, -12.431], [-1.235, 4.524, -12.353], [-4.781, 6.239, -12.183], [-3.086, 5.364, -10.344], [-1.564, 2.74, -10.325], [-7.746, 8.061, -10.278], [-4.633, 8.026, -10.236], [-1.554, 8.084, -10.236], [-0.032, 5.333, -10.235], [1.547, 2.721, -10.229], [3.132, 3.608, -9.725], [-6.184, 8.977, -9.709], [-3.14, 3.578, -9.699], [-1.568, 6.287, -9.676], [-3.112, 8.962, -9.645], [-4.638, 6.247, -9.642], [-0.013, 3.564, -9.596], [-3.114, 3.587, -7.763], [3.114, 3.6, -7.766], [-6.201, 8.97, -7.754], [-1.562, 6.275, -7.744], [-3.106, 8.968, -7.725], [-4.65, 6.263, -7.722], [-0.008, 3.582, -7.706], [0.005, 0.012, -7.193], [1.569, 2.69, -7.188], [-0.004, 5.385, -7.177], [-4.66, 8.065, -7.181], [-1.568, 2.687, -7.175], [-1.554, 8.067, -7.174], [-3.101, 5.37, -7.171], [-4.66, 8.069, -5.261], [-3.102, 5.374, -5.258], [-1.552, 8.067, -5.258], [-1.559, 2.688, -5.261], [0.0, 5.383, -5.262], [0.001, 0.005, -5.267], [1.561, 2.689, -5.266], [1.553, 0.897, -4.69], [-4.658, 6.275, -4.689], [-3.107, 8.968, -4.693], [-3.107, 3.584, -4.682], [-1.554, 6.275, -4.684], [3.108, 3.586, -4.688], [0.002, 3.584, -4.697], [1.553, 0.897, -2.781], [-4.659, 6.276, -2.781], [-3.106, 8.966, -2.781], [-3.106, 3.586, -2.781], [-1.553, 6.276, -2.781], [3.106, 3.586, -2.781], [0.0, 3.586, -2.781], [-4.659, 8.069, -2.193], [-3.106, 5.38, -2.193], [-1.553, 8.069, -2.193], [-1.553, 2.69, -2.193], [0.0, 5.38, -2.193], [0.0, 0.0, -2.193], [1.553, 2.69, -2.193], [-4.659, 8.069, -0.294], [-3.106, 5.38, -0.294], [-1.553, 8.069, -0.294], [-1.553, 2.69, -0.294], [0.0, 5.38, -0.294], [0.0, 0.0, -0.294], [1.553, 2.69, -0.294], [1.553, 0.897, 0.294], [-4.659, 6.276, 0.294], [-3.106, 8.966, 0.294], [-3.106, 3.586, 0.294], [-1.553, 6.276, 0.294], [3.106, 3.586, 0.294], [0.0, 3.586, 0.294], [1.553, 0.897, 2.193], [-4.659, 6.276, 2.193], [-3.106, 8.966, 2.193], [-3.106, 3.586, 2.193], [-1.553, 6.276, 2.193], [3.106, 3.586, 2.193], [0.0, 3.586, 2.193], [-4.659, 8.069, 2.781], [-3.106, 5.38, 2.781], [-1.553, 8.069, 2.781], [-1.553, 2.69, 2.781], [0.0, 5.38, 2.781], [0.0, 0.0, 2.781], [1.553, 2.69, 2.781], [-4.654, 8.062, 4.669], [-3.103, 5.385, 4.679], [-1.549, 8.072, 4.683], [-1.557, 2.694, 4.664], [0.003, 5.386, 4.668], [-0.001, -0.008, 4.67], [1.551, 2.687, 4.672], [1.557, 0.884, 5.263], [-4.654, 6.276, 5.306], [-3.109, 8.958, 5.293], [-3.106, 3.593, 5.293], [-1.546, 6.276, 5.291], [3.105, 3.592, 5.265], [-0.009, 3.594, 5.269], [-6.207, 8.932, 7.136], [3.1, 3.593, 7.139], [-0.022, 3.596, 7.14], [-1.53, 6.28, 7.174], [-3.094, 3.604, 7.178], [-3.122, 8.953, 7.186], [-4.652, 6.29, 7.205], [1.528, 2.672, 7.678], [4.648, 2.694, 7.746], [-1.551, 8.063, 7.791], [-3.079, 5.399, 7.813], [-1.557, 2.69, 7.797], [0.03, 5.378, 7.81], [-4.672, 8.074, 7.848], [1.473, 2.632, 9.499], [4.592, 2.716, 9.61], [-1.569, 8.081, 9.658], [-3.018, 5.46, 9.688], [0.103, 5.364, 9.69], [-1.571, 2.624, 9.69], [-4.67, 8.081, 9.796], [2.988, 3.505, 10.227], [-3.089, 9.012, 10.301], [-4.664, 6.248, 10.353], [0.009, 3.546, 10.349], [1.474, 0.899, 10.374], [-1.425, 6.276, 10.407], [-3.037, 3.671, 10.417], [0.038, 7.382, 12.048], [1.888, 2.643, 12.153], [-1.29, 4.173, 12.225], [-2.353, 9.908, 12.285], [-2.4, 6.912, 13.506], [-4.561, 8.088, 13.517], [-0.747, 1.587, 13.537], [1.442, 5.23, 13.564], [-5.459, 5.978, 14.527], [-3.115, 4.839, 14.559], [3.272, 2.187, 14.581], [0.636, 3.253, 14.645], [-0.562, 5.802, 15.619], [-6.663, 8.551, 15.665], [-1.864, 2.284, 16.061], [-3.358, 7.724, 16.047], [3.172, 2.185, 17.047], [-3.093, 4.89, 17.026], [0.692, 3.268, 17.077], [-5.462, 5.957, 17.034], [0.781, 5.538, 18.226], [-5.399, 8.198, 18.25], [-1.613, 6.599, 18.244], [-0.042, 1.198, 18.25], [-1.305, 3.799, 19.276], [-2.843, 9.152, 19.349], [2.035, 2.96, 19.63], [-4.191, 5.648, 19.661], [-5.414, 8.216, 20.726], [0.807, 5.528, 20.703], [-0.069, 1.202, 20.704], [-1.649, 6.647, 20.721]]}, "structure_relaxed_in_r2scan": {"lattice_angstrom": [[4.659, 2.69, 0.0], [-7.765, 8.069, 0.0], [-1.179, 0.06, 36.616]], "species": ["Cu", "Cu", "Cu", "Cu", "Y", "Y", "Y", "Y", "Cu", "Cu", "Cu", "Cu", "Al", "Al", "Al", "Al", "Al", "Al", "Al", "N", "N", "N", "N", "N", "N", "N", "Al", "Al", "Al", "Al", "Al", "Al", "Al", "N", "N", "N", "N", "N", "N", "N", "Al", "Al", "Al", "Al", "Al", "Al", "Al", "N", "N", "N", "N", "N", "N", "N", "Al", "Al", "Al", "Al", "Al", "Al", "Al", "N", "N", "N", "N", "N", "N", "N", "Al", "Al", "Al", "Al", "Al", "Al", "Al", "N", "N", "N", "N", "N", "N", "N", "Al", "Al", "Al", "Al", "Al", "Al", "Al", "N", "N", "N", "N", "N", "N", "N", "Al", "Al", "Al", "Al", "Al", "Al", "Al", "N", "N", "N", "N", "N", "N", "N", "Al", "Al", "Al", "Al", "Al", "Al", "Al", "N", "N", "N", "N", "N", "N", "N", "Al", "Al", "Al", "Al", "Al", "Al", "Al", "N", "N", "N", "N", "N", "N", "N", "Y", "Y", "Y", "Y", "Cu", "Cu", "Cu", "Cu", "Cu", "Cu", "Cu", "Cu", "Y", "Y", "Y", "Y", "Cu", "Cu", "Cu", "Cu", "Cu", "Cu", "Cu", "Cu", "Y", "Y", "Y", "Y", "Cu", "Cu", "Cu", "Cu"], "cartesian_positions_angstrom": [[1.223, 3.36, -14.847], [-2.828, 9.884, -14.782], [-1.142, 4.479, -14.77], [-5.038, 6.147, -14.683], [-2.385, 7.012, -13.562], [-0.959, 1.608, -13.606], [-5.34, 9.003, -13.366], [0.939, 6.352, -13.389], [0.978, 3.537, -12.488], [-2.47, 9.673, -12.427], [-1.217, 4.465, -12.363], [-4.807, 6.214, -12.232], [-3.11, 5.366, -10.36], [-1.564, 2.727, -10.36], [-7.733, 8.063, -10.28], [-4.622, 8.02, -10.288], [-1.559, 8.079, -10.268], [-0.032, 5.35, -10.282], [1.544, 2.706, -10.247], [3.128, 3.602, -9.724], [-6.171, 8.97, -9.692], [-3.132, 3.578, -9.699], [-1.583, 6.278, -9.677], [-3.11, 8.964, -9.637], [-4.651, 6.252, -9.63], [-0.015, 3.575, -9.619], [-3.116, 3.589, -7.786], [3.116, 3.603, -7.793], [-6.194, 8.97, -7.771], [-1.567, 6.277, -7.771], [-3.104, 8.969, -7.745], [-4.653, 6.266, -7.742], [-0.008, 3.588, -7.741], [0.007, 0.015, -7.183], [1.567, 2.696, -7.183], [-0.008, 5.388, -7.172], [-4.656, 8.067, -7.162], [-1.565, 2.691, -7.172], [-1.555, 8.068, -7.16], [-3.104, 5.371, -7.16], [-4.66, 8.071, -5.265], [-3.103, 5.376, -5.266], [-1.554, 8.069, -5.264], [-1.559, 2.69, -5.273], [-0.002, 5.385, -5.274], [0.002, 0.008, -5.276], [1.559, 2.693, -5.277], [1.553, 0.901, -4.682], [-4.658, 6.277, -4.679], [-3.106, 8.973, -4.683], [-3.108, 3.585, -4.676], [-1.553, 6.277, -4.676], [3.108, 3.588, -4.681], [0.0, 3.586, -4.689], [1.553, 0.897, -2.781], [-4.659, 6.276, -2.781], [-3.106, 8.966, -2.781], [-3.106, 3.586, -2.781], [-1.553, 6.276, -2.781], [3.106, 3.586, -2.781], [0.0, 3.586, -2.781], [-4.659, 8.069, -2.193], [-3.106, 5.38, -2.193], [-1.553, 8.069, -2.193], [-1.553, 2.69, -2.193], [0.0, 5.38, -2.193], [0.0, 0.0, -2.193], [1.553, 2.69, -2.193], [-4.659, 8.069, -0.294], [-3.106, 5.38, -0.294], [-1.553, 8.069, -0.294], [-1.553, 2.69, -0.294], [0.0, 5.38, -0.294], [0.0, 0.0, -0.294], [1.553, 2.69, -0.294], [1.553, 0.897, 0.294], [-4.659, 6.276, 0.294], [-3.106, 8.966, 0.294], [-3.106, 3.586, 0.294], [-1.553, 6.276, 0.294], [3.106, 3.586, 0.294], [0.0, 3.586, 0.294], [1.553, 0.897, 2.193], [-4.659, 6.276, 2.193], [-3.106, 8.966, 2.193], [-3.106, 3.586, 2.193], [-1.553, 6.276, 2.193], [3.106, 3.586, 2.193], [0.0, 3.586, 2.193], [-4.659, 8.069, 2.781], [-3.106, 5.38, 2.781], [-1.553, 8.069, 2.781], [-1.553, 2.69, 2.781], [0.0, 5.38, 2.781], [0.0, 0.0, 2.781], [1.553, 2.69, 2.781], [-4.654, 8.063, 4.677], [-3.106, 5.385, 4.686], [-1.551, 8.073, 4.69], [-1.559, 2.694, 4.671], [0.001, 5.386, 4.675], [-0.003, -0.006, 4.679], [1.55, 2.687, 4.681], [1.557, 0.885, 5.253], [-4.656, 6.278, 5.295], [-3.109, 8.96, 5.283], [-3.107, 3.593, 5.281], [-1.547, 6.276, 5.281], [3.104, 3.593, 5.258], [-0.01, 3.594, 5.256], [-6.206, 8.932, 7.144], [3.1, 3.594, 7.152], [-0.023, 3.595, 7.144], [-1.532, 6.28, 7.181], [-3.096, 3.6, 7.183], [-3.122, 8.955, 7.195], [-4.653, 6.29, 7.211], [1.526, 2.672, 7.655], [4.65, 2.695, 7.725], [-1.552, 8.064, 7.767], [-3.082, 5.395, 7.787], [-1.557, 2.693, 7.773], [0.026, 5.378, 7.783], [-4.669, 8.072, 7.823], [1.477, 2.642, 9.492], [4.598, 2.716, 9.615], [-1.567, 8.079, 9.659], [-3.022, 5.447, 9.686], [0.087, 5.367, 9.691], [-1.572, 2.631, 9.692], [-4.671, 8.08, 9.802], [2.996, 3.512, 10.177], [-3.09, 9.011, 10.266], [-4.659, 6.247, 10.304], [0.007, 3.547, 10.306], [1.482, 0.908, 10.324], [-1.437, 6.278, 10.354], [-3.048, 3.664, 10.368], [0.034, 7.398, 12.069], [1.891, 2.611, 12.145], [-1.276, 4.146, 12.265], [-2.404, 9.861, 12.323], [-2.404, 6.886, 13.481], [-4.588, 8.062, 13.492], [-0.723, 1.54, 13.507], [1.406, 5.233, 13.535], [-5.474, 5.976, 14.533], [-3.1, 4.824, 14.548], [3.265, 2.157, 14.564], [0.632, 3.239, 14.61], [-0.549, 5.795, 15.636], [-6.668, 8.54, 15.675], [-1.865, 2.267, 16.023], [-3.355, 7.699, 16.018], [3.192, 2.164, 17.023], [-3.079, 4.878, 17.014], [0.671, 3.273, 17.048], [-5.475, 5.962, 17.024], [0.806, 5.541, 18.225], [-5.371, 8.195, 18.245], [-1.617, 6.619, 18.245], [-0.052, 1.219, 18.245], [-1.296, 3.81, 19.264], [-2.835, 9.172, 19.312], [2.045, 2.97, 19.585], [-4.177, 5.658, 19.659], [-5.399, 8.212, 20.706], [0.827, 5.52, 20.688], [-0.072, 1.21, 20.687], [-1.637, 6.642, 20.705]]}}, {"contact_face": "(001)", "contact_strains_percent": [3.8, -3.7], "area_angstrom2": 58.5, "formula": "Al63Cu28N63Y16", "electron_barrier_eV": 2.4, "hole_barrier_eV": 3.21, "interface_energy_J_per_m2": 1.31, "rough_electron_barrier_at_the_opposite_face_eV": 2.72, "k_mesh": [4, 4, 1], "largest_force_eV_per_angstrom": 0.111, "relaxation_settled": true, "thickest_mixed_layer_angstrom": 0.0, "contact_atoms": 44, "contact_atoms_over_3.6_angstrom_from_the_semiconductors": 31, "structure_from_the_learned_potential": {"lattice_angstrom": [[6.212, 5.38, 0.0], [-7.765, 2.69, 0.0], [-0.75, -3.033, 36.751]], "species": ["Cu", "Cu", "Cu", "Cu", "Y", "Y", "Y", "Y", "Cu", "Cu", "Cu", "Cu", "Al", "Al", "Al", "Al", "Al", "Al", "Al", "N", "N", "N", "N", "N", "N", "N", "Al", "Al", "Al", "Al", "Al", "Al", "Al", "N", "N", "N", "N", "N", "N", "N", "Al", "Al", "Al", "Al", "Al", "Al", "Al", "N", "N", "N", "N", "N", "N", "N", "Al", "Al", "Al", "Al", "Al", "Al", "Al", "N", "N", "N", "N", "N", "N", "N", "Al", "Al", "Al", "Al", "Al", "Al", "Al", "N", "N", "N", "N", "N", "N", "N", "Al", "Al", "Al", "Al", "Al", "Al", "Al", "N", "N", "N", "N", "N", "N", "N", "Al", "Al", "Al", "Al", "Al", "Al", "Al", "N", "N", "N", "N", "N", "N", "N", "Al", "Al", "Al", "Al", "Al", "Al", "Al", "N", "N", "N", "N", "N", "N", "N", "Al", "Al", "Al", "Al", "Al", "Al", "Al", "N", "N", "N", "N", "N", "N", "N", "Y", "Y", "Y", "Y", "Cu", "Cu", "Cu", "Cu", "Cu", "Cu", "Cu", "Cu", "Y", "Y", "Y", "Y", "Cu", "Cu", "Cu", "Cu", "Cu", "Cu", "Cu", "Cu", "Y", "Y", "Y", "Y", "Cu", "Cu", "Cu", "Cu"], "cartesian_positions_angstrom": [[4.888, 4.865, -14.74], [-3.807, 4.749, -14.71], [0.08, 3.542, -14.699], [0.971, 6.061, -14.676], [-2.525, 2.119, -13.79], [-6.524, 3.476, -13.583], [2.542, 4.018, -13.18], [-1.493, 5.589, -13.162], [-4.008, 4.026, -12.373], [4.886, 5.44, -12.361], [1.266, 6.687, -12.33], [-0.095, 3.018, -12.324], [1.528, 2.644, -10.311], [3.144, 5.436, -10.283], [-3.162, 5.367, -10.278], [0.069, 5.359, -10.26], [-1.556, 8.061, -10.256], [-4.663, 2.712, -10.249], [-1.539, 2.701, -10.225], [-1.549, 6.233, -9.752], [3.066, 3.612, -9.724], [-6.224, 3.567, -9.654], [1.582, 6.294, -9.648], [-3.098, 3.583, -9.644], [0.017, 3.588, -9.633], [-1.534, 0.918, -9.616], [-1.552, 6.264, -7.774], [3.091, 3.594, -7.771], [-6.214, 3.583, -7.739], [1.559, 6.282, -7.728], [-3.104, 3.588, -7.727], [0.006, 3.584, -7.721], [-1.551, 0.898, -7.714], [-3.112, 5.391, -7.203], [-0.001, 5.384, -7.186], [-1.551, 8.052, -7.186], [1.559, 2.686, -7.176], [3.104, 5.375, -7.174], [-4.658, 2.693, -7.171], [-1.55, 2.694, -7.161], [-4.659, 2.691, -5.259], [-3.107, 5.384, -5.274], [-1.552, 2.692, -5.252], [-0.002, 5.382, -5.265], [0.002, -0.007, -5.266], [1.557, 2.689, -5.262], [3.106, 5.376, -5.26], [-6.215, 3.585, -4.689], [3.108, 3.584, -4.688], [-3.108, 3.591, -4.691], [-1.555, 6.273, -4.69], [-1.552, 0.894, -4.691], [0.004, 3.588, -4.69], [1.552, 6.276, -4.69], [-6.212, 3.586, -2.781], [3.106, 3.586, -2.781], [-3.106, 3.586, -2.781], [-1.553, 6.276, -2.781], [-1.553, 0.897, -2.781], [0.0, 3.586, -2.781], [1.553, 6.276, -2.781], [-4.659, 2.69, -2.193], [-3.106, 5.38, -2.193], [-1.553, 2.69, -2.193], [0.0, 5.38, -2.193], [0.0, 0.0, -2.193], [1.553, 2.69, -2.193], [3.106, 5.38, -2.193], [-4.659, 2.69, -0.294], [-3.106, 5.38, -0.294], [-1.553, 2.69, -0.294], [0.0, 5.38, -0.294], [0.0, 0.0, -0.294], [1.553, 2.69, -0.294], [3.106, 5.38, -0.294], [-6.212, 3.586, 0.294], [3.106, 3.586, 0.294], [-3.106, 3.586, 0.294], [-1.553, 6.276, 0.294], [-1.553, 0.897, 0.294], [0.0, 3.586, 0.294], [1.553, 6.276, 0.294], [-6.212, 3.586, 2.193], [3.106, 3.586, 2.193], [-3.106, 3.586, 2.193], [-1.553, 6.276, 2.193], [-1.553, 0.897, 2.193], [0.0, 3.586, 2.193], [1.553, 6.276, 2.193], [-4.659, 2.69, 2.781], [-3.106, 5.38, 2.781], [-1.553, 2.69, 2.781], [0.0, 5.38, 2.781], [0.0, 0.0, 2.781], [1.553, 2.69, 2.781], [3.106, 5.38, 2.781], [-4.659, 2.688, 4.675], [-3.107, 5.38, 4.676], [-1.549, 2.686, 4.672], [0.0, 5.374, 4.67], [-0.001, 0.003, 4.671], [1.554, 2.697, 4.669], [3.11, 5.381, 4.67], [-6.216, 3.597, 5.271], [3.103, 3.593, 5.288], [-3.1, 3.581, 5.273], [-1.549, 6.277, 5.273], [-1.554, 0.896, 5.297], [0.001, 3.582, 5.294], [1.553, 6.266, 5.275], [-3.1, 3.574, 7.152], [-6.221, 3.608, 7.148], [-1.555, 6.278, 7.15], [1.553, 6.252, 7.152], [3.104, 3.608, 7.174], [0.007, 3.576, 7.182], [-1.549, 0.901, 7.189], [-4.68, 2.674, 7.706], [-3.112, 5.373, 7.731], [-0.01, 5.37, 7.782], [-7.752, 2.688, 7.78], [-1.544, 2.693, 7.816], [1.568, 2.7, 7.822], [3.11, 5.399, 7.829], [-4.73, 2.642, 9.541], [-3.128, 5.33, 9.587], [-0.07, 5.374, 9.65], [-1.509, 8.027, 9.654], [-1.584, 2.718, 9.711], [1.639, 2.733, 9.723], [3.136, 5.437, 9.741], [-3.198, 3.55, 10.215], [-1.621, 6.241, 10.298], [1.503, 6.282, 10.352], [-6.192, 3.603, 10.356], [3.19, 3.64, 10.366], [-1.463, 0.901, 10.384], [0.035, 3.59, 10.432], [-0.04, 1.756, 12.058], [-3.014, 6.63, 12.178], [-4.284, 3.169, 12.213], [0.997, 5.072, 12.322], [-2.602, 1.19, 13.527], [-1.739, 3.653, 13.567], [-0.406, 7.583, 13.554], [2.26, 2.675, 13.562], [-3.551, 4.682, 14.671], [-0.73, 0.333, 14.69], [-4.645, 1.544, 14.694], [0.288, 3.245, 14.722], [-1.017, 5.78, 15.616], [2.926, 4.497, 15.634], [-6.007, 3.784, 16.122], [-2.193, 2.46, 16.185], [-3.408, 5.114, 17.112], [0.492, 3.789, 17.117], [1.412, 6.482, 17.123], [5.328, 5.186, 17.103], [-0.508, 7.191, 18.388], [3.362, 5.82, 18.391], [2.426, 3.116, 18.393], [-1.462, 4.436, 18.39], [-4.108, 3.128, 19.314], [-0.205, 1.781, 19.274], [-2.9, 6.494, 19.862], [0.922, 5.137, 19.913], [-6.517, 2.415, 20.816], [-2.612, 1.103, 20.78], [-1.669, 3.816, 20.811], [2.18, 2.476, 20.791]]}, "structure_relaxed_in_r2scan": {"lattice_angstrom": [[6.212, 5.38, 0.0], [-7.765, 2.69, 0.0], [-0.731, -3.018, 36.771]], "species": ["Cu", "Cu", "Cu", "Cu", "Y", "Y", "Y", "Y", "Cu", "Cu", "Cu", "Cu", "Al", "Al", "Al", "Al", "Al", "Al", "Al", "N", "N", "N", "N", "N", "N", "N", "Al", "Al", "Al", "Al", "Al", "Al", "Al", "N", "N", "N", "N", "N", "N", "N", "Al", "Al", "Al", "Al", "Al", "Al", "Al", "N", "N", "N", "N", "N", "N", "N", "Al", "Al", "Al", "Al", "Al", "Al", "Al", "N", "N", "N", "N", "N", "N", "N", "Al", "Al", "Al", "Al", "Al", "Al", "Al", "N", "N", "N", "N", "N", "N", "N", "Al", "Al", "Al", "Al", "Al", "Al", "Al", "N", "N", "N", "N", "N", "N", "N", "Al", "Al", "Al", "Al", "Al", "Al", "Al", "N", "N", "N", "N", "N", "N", "N", "Al", "Al", "Al", "Al", "Al", "Al", "Al", "N", "N", "N", "N", "N", "N", "N", "Al", "Al", "Al", "Al", "Al", "Al", "Al", "N", "N", "N", "N", "N", "N", "N", "Y", "Y", "Y", "Y", "Cu", "Cu", "Cu", "Cu", "Cu", "Cu", "Cu", "Cu", "Y", "Y", "Y", "Y", "Cu", "Cu", "Cu", "Cu", "Cu", "Cu", "Cu", "Cu", "Y", "Y", "Y", "Y", "Cu", "Cu", "Cu", "Cu"], "cartesian_positions_angstrom": [[4.888, 4.871, -14.777], [-3.83, 4.734, -14.749], [0.045, 3.484, -14.751], [0.985, 6.135, -14.725], [-2.56, 2.132, -13.751], [-6.502, 3.468, -13.588], [2.511, 4.051, -13.26], [-1.476, 5.568, -13.219], [-4.015, 4.123, -12.374], [4.91, 5.404, -12.391], [1.246, 6.64, -12.339], [-0.102, 3.029, -12.352], [1.547, 2.657, -10.344], [3.139, 5.429, -10.323], [-3.136, 5.374, -10.289], [0.062, 5.365, -10.28], [-1.54, 8.06, -10.298], [-4.657, 2.712, -10.279], [-1.545, 2.703, -10.288], [-1.54, 6.244, -9.714], [3.089, 3.61, -9.708], [-6.214, 3.58, -9.661], [1.581, 6.293, -9.648], [-3.098, 3.584, -9.642], [0.017, 3.585, -9.652], [-1.537, 0.914, -9.644], [-1.552, 6.264, -7.782], [3.093, 3.595, -7.786], [-6.213, 3.585, -7.764], [1.56, 6.282, -7.751], [-3.107, 3.584, -7.749], [0.005, 3.58, -7.756], [-1.552, 0.897, -7.754], [-3.113, 5.387, -7.185], [0.001, 5.378, -7.175], [-1.552, 8.057, -7.179], [1.556, 2.688, -7.168], [3.106, 5.378, -7.165], [-4.662, 2.693, -7.16], [-1.551, 2.69, -7.16], [-4.66, 2.691, -5.265], [-3.109, 5.384, -5.277], [-1.552, 2.69, -5.265], [-0.002, 5.38, -5.272], [0.001, -0.006, -5.275], [1.555, 2.689, -5.27], [3.105, 5.377, -5.268], [-6.215, 3.586, -4.68], [3.106, 3.586, -4.679], [-3.106, 3.59, -4.682], [-1.554, 6.274, -4.682], [-1.552, 0.894, -4.682], [0.002, 3.587, -4.681], [1.552, 6.276, -4.681], [-6.212, 3.586, -2.781], [3.106, 3.586, -2.781], [-3.106, 3.586, -2.781], [-1.553, 6.276, -2.781], [-1.553, 0.897, -2.781], [0.0, 3.586, -2.781], [1.553, 6.276, -2.781], [-4.659, 2.69, -2.193], [-3.106, 5.38, -2.193], [-1.553, 2.69, -2.193], [0.0, 5.38, -2.193], [0.0, 0.0, -2.193], [1.553, 2.69, -2.193], [3.106, 5.38, -2.193], [-4.659, 2.69, -0.294], [-3.106, 5.38, -0.294], [-1.553, 2.69, -0.294], [0.0, 5.38, -0.294], [0.0, 0.0, -0.294], [1.553, 2.69, -0.294], [3.106, 5.38, -0.294], [-6.212, 3.586, 0.294], [3.106, 3.586, 0.294], [-3.106, 3.586, 0.294], [-1.553, 6.276, 0.294], [-1.553, 0.897, 0.294], [0.0, 3.586, 0.294], [1.553, 6.276, 0.294], [-6.212, 3.586, 2.193], [3.106, 3.586, 2.193], [-3.106, 3.586, 2.193], [-1.553, 6.276, 2.193], [-1.553, 0.897, 2.193], [0.0, 3.586, 2.193], [1.553, 6.276, 2.193], [-4.659, 2.69, 2.781], [-3.106, 5.38, 2.781], [-1.553, 2.69, 2.781], [0.0, 5.38, 2.781], [0.0, 0.0, 2.781], [1.553, 2.69, 2.781], [3.106, 5.38, 2.781], [-4.661, 2.686, 4.683], [-3.107, 5.378, 4.685], [-1.551, 2.686, 4.681], [-0.002, 5.374, 4.677], [-0.002, 0.002, 4.68], [1.554, 2.696, 4.676], [3.109, 5.38, 4.678], [-6.215, 3.596, 5.264], [3.103, 3.593, 5.277], [-3.104, 3.579, 5.267], [-1.55, 6.277, 5.267], [-1.554, 0.896, 5.285], [0.001, 3.582, 5.283], [1.552, 6.265, 5.266], [-3.102, 3.575, 7.165], [-6.223, 3.605, 7.157], [-1.552, 6.273, 7.163], [1.553, 6.25, 7.161], [3.105, 3.606, 7.183], [0.005, 3.577, 7.188], [-1.552, 0.899, 7.196], [-4.681, 2.672, 7.688], [-3.113, 5.374, 7.714], [-0.005, 5.369, 7.771], [-7.755, 2.686, 7.754], [-1.545, 2.692, 7.79], [1.566, 2.7, 7.794], [3.108, 5.397, 7.805], [-4.725, 2.641, 9.538], [-3.126, 5.335, 9.594], [-0.063, 5.376, 9.665], [-1.52, 8.027, 9.654], [-1.583, 2.719, 9.706], [1.634, 2.727, 9.72], [3.132, 5.424, 9.748], [-3.193, 3.55, 10.171], [-1.616, 6.244, 10.258], [1.509, 6.281, 10.324], [-6.195, 3.595, 10.307], [3.185, 3.628, 10.32], [-1.472, 0.901, 10.33], [0.038, 3.588, 10.386], [-0.061, 1.771, 12.057], [-2.997, 6.608, 12.226], [-4.3, 3.181, 12.199], [0.989, 5.101, 12.366], [-2.614, 1.192, 13.508], [-1.731, 3.697, 13.537], [-0.41, 7.602, 13.54], [2.25, 2.675, 13.559], [-3.563, 4.659, 14.651], [-0.718, 0.391, 14.672], [-4.636, 1.611, 14.679], [0.267, 3.209, 14.707], [-1.01, 5.787, 15.617], [2.936, 4.52, 15.62], [-6.003, 3.8, 16.153], [-2.196, 2.474, 16.213], [-3.415, 5.111, 17.108], [0.498, 3.788, 17.109], [1.42, 6.502, 17.121], [5.336, 5.211, 17.095], [-0.516, 7.178, 18.368], [3.365, 5.821, 18.368], [2.432, 3.126, 18.373], [-1.454, 4.457, 18.364], [-4.1, 3.126, 19.339], [-0.209, 1.79, 19.301], [-2.91, 6.493, 19.851], [0.938, 5.141, 19.892], [-6.531, 2.384, 20.8], [-2.629, 1.062, 20.772], [-1.65, 3.86, 20.796], [2.205, 2.518, 20.78]]}}, {"contact_face": "(112)", "contact_strains_percent": [1.8, -0.8], "area_angstrom2": 41.8, "formula": "Al45Cu22N45Y12", "electron_barrier_eV": 2.31, "hole_barrier_eV": 3.3, "interface_energy_J_per_m2": 1.44, "rough_electron_barrier_at_the_opposite_face_eV": 2.43, "k_mesh": [6, 4, 1], "largest_force_eV_per_angstrom": 0.114, "relaxation_settled": true, "thickest_mixed_layer_angstrom": 0.0, "contact_atoms": 34, "contact_atoms_over_3.6_angstrom_from_the_semiconductors": 24, "structure_from_the_learned_potential": {"lattice_angstrom": [[4.659, 2.69, 0.0], [-6.212, 5.38, 0.0], [-0.435, 2.469, 37.559]], "species": ["Cu", "Y", "Cu", "Cu", "Y", "Cu", "Y", "Cu", "Cu", "Al", "Al", "Al", "Al", "Al", "N", "N", "N", "N", "N", "Al", "Al", "Al", "Al", "Al", "N", "N", "N", "N", "N", "Al", "Al", "Al", "Al", "Al", "N", "N", "N", "N", "N", "Al", "Al", "Al", "Al", "Al", "N", "N", "N", "N", "N", "Al", "Al", "Al", "Al", "Al", "N", "N", "N", "N", "N", "Al", "Al", "Al", "Al", "Al", "N", "N", "N", "N", "N", "Al", "Al", "Al", "Al", "Al", "N", "N", "N", "N", "N", "Al", "Al", "Al", "Al", "Al", "N", "N", "N", "N", "N", "Al", "Al", "Al", "Al", "Al", "N", "N", "N", "N", "N", "Y", "Y", "Y", "Cu", "Cu", "Cu", "Cu", "Cu", "Y", "Cu", "Cu", "Y", "Cu", "Cu", "Y", "Cu", "Cu", "Y", "Cu", "Cu", "Y", "Cu", "Cu", "Y", "Cu"], "cartesian_positions_angstrom": [[0.707, 0.533, -15.091], [-0.8, 3.234, -14.835], [-3.138, 5.072, -14.667], [1.73, 4.504, -13.257], [-0.745, 6.354, -13.212], [-0.67, 0.969, -12.734], [2.039, 1.482, -12.786], [-2.492, 4.135, -12.461], [-0.098, 3.488, -12.075], [4.627, 2.724, -10.394], [-1.587, 2.665, -10.287], [-3.056, 5.321, -10.277], [0.012, 5.352, -10.203], [1.523, 2.748, -10.079], [-4.626, 6.282, -9.763], [-1.531, 6.304, -9.719], [3.104, 3.599, -9.631], [-3.108, 3.55, -9.622], [-0.059, 3.578, -9.588], [-4.652, 6.262, -7.78], [-1.549, 6.292, -7.774], [3.12, 3.593, -7.722], [-3.103, 3.579, -7.713], [-0.024, 3.587, -7.677], [-3.099, 5.387, -7.203], [1.554, 2.677, -7.204], [-6.197, 5.382, -7.191], [-0.011, 5.389, -7.171], [-1.562, 2.682, -7.139], [-3.103, 5.386, -5.271], [-1.557, 2.686, -5.24], [-0.004, 5.386, -5.255], [0.007, -0.002, -5.267], [1.557, 2.682, -5.267], [1.555, 0.895, -4.694], [-3.109, 3.593, -4.691], [-1.555, 6.278, -4.69], [3.107, 3.578, -4.693], [0.005, 3.586, -4.696], [1.553, 0.897, -2.781], [-3.106, 3.586, -2.781], [-1.553, 6.276, -2.781], [3.106, 3.586, -2.781], [0.0, 3.586, -2.781], [-3.106, 5.38, -2.193], [-1.553, 2.69, -2.193], [0.0, 5.38, -2.193], [0.0, 0.0, -2.193], [1.553, 2.69, -2.193], [-3.106, 5.38, -0.294], [-1.553, 2.69, -0.294], [0.0, 5.38, -0.294], [0.0, 0.0, -0.294], [1.553, 2.69, -0.294], [1.553, 0.897, 0.294], [-3.106, 3.586, 0.294], [-1.553, 6.276, 0.294], [3.106, 3.586, 0.294], [0.0, 3.586, 0.294], [1.553, 0.897, 2.193], [-3.106, 3.586, 2.193], [-1.553, 6.276, 2.193], [3.106, 3.586, 2.193], [0.0, 3.586, 2.193], [-3.106, 5.38, 2.781], [-1.553, 2.69, 2.781], [0.0, 5.38, 2.781], [0.0, 0.0, 2.781], [1.553, 2.69, 2.781], [-3.104, 5.38, 4.67], [-1.555, 2.688, 4.67], [-0.001, 5.379, 4.67], [0.003, 0.002, 4.671], [1.555, 2.69, 4.67], [1.557, 0.898, 5.286], [-3.109, 3.587, 5.282], [-1.554, 6.278, 5.282], [3.108, 3.584, 5.284], [-0.002, 3.583, 5.278], [-0.011, 3.578, 7.156], [-3.114, 3.584, 7.162], [-1.551, 6.286, 7.163], [3.11, 3.582, 7.166], [-4.647, 6.28, 7.169], [-0.012, 5.37, 7.772], [-1.567, 2.682, 7.772], [-3.092, 5.378, 7.793], [0.016, 0.011, 7.791], [1.548, 2.696, 7.787], [-0.049, 5.326, 9.639], [-1.613, 2.657, 9.646], [-3.049, 5.35, 9.667], [1.514, 2.739, 9.657], [0.075, 0.055, 9.671], [-3.158, 3.553, 10.319], [-0.07, 3.552, 10.322], [-4.579, 6.306, 10.357], [3.132, 3.573, 10.35], [-1.522, 6.337, 10.38], [3.019, 1.855, 11.952], [-4.323, 3.799, 12.278], [-0.642, 2.722, 12.48], [-1.903, 5.399, 13.741], [1.84, 3.694, 13.895], [4.15, 2.784, 14.256], [-2.344, 3.287, 14.834], [0.071, 4.916, 14.92], [-4.158, 5.789, 15.202], [0.02, 2.413, 15.268], [-1.504, 6.587, 16.128], [2.596, 3.477, 16.715], [-3.79, 3.499, 16.893], [0.655, 1.446, 17.498], [-1.002, 4.015, 17.543], [-3.246, 5.946, 17.856], [1.485, 5.128, 18.969], [-0.789, 7.088, 19.214], [-0.866, 1.693, 19.418], [-2.643, 4.918, 20.002], [1.908, 2.19, 20.133], [-0.311, 4.169, 20.364], [-0.239, 0.593, 21.561], [-2.47, 2.624, 21.716], [-4.088, 5.225, 22.023]]}, "structure_relaxed_in_r2scan": {"lattice_angstrom": [[4.659, 2.69, 0.0], [-6.212, 5.38, 0.0], [-0.411, 2.502, 37.607]], "species": ["Cu", "Y", "Cu", "Cu", "Y", "Cu", "Y", "Cu", "Cu", "Al", "Al", "Al", "Al", "Al", "N", "N", "N", "N", "N", "Al", "Al", "Al", "Al", "Al", "N", "N", "N", "N", "N", "Al", "Al", "Al", "Al", "Al", "N", "N", "N", "N", "N", "Al", "Al", "Al", "Al", "Al", "N", "N", "N", "N", "N", "Al", "Al", "Al", "Al", "Al", "N", "N", "N", "N", "N", "Al", "Al", "Al", "Al", "Al", "N", "N", "N", "N", "N", "Al", "Al", "Al", "Al", "Al", "N", "N", "N", "N", "N", "Al", "Al", "Al", "Al", "Al", "N", "N", "N", "N", "N", "Al", "Al", "Al", "Al", "Al", "N", "N", "N", "N", "N", "Y", "Y", "Y", "Cu", "Cu", "Cu", "Cu", "Cu", "Y", "Cu", "Cu", "Y", "Cu", "Cu", "Y", "Cu", "Cu", "Y", "Cu", "Cu", "Y", "Cu", "Cu", "Y", "Cu"], "cartesian_positions_angstrom": [[0.688, 0.501, -15.154], [-0.835, 3.181, -14.89], [-3.165, 5.042, -14.732], [1.716, 4.463, -13.31], [-0.784, 6.297, -13.282], [-0.702, 0.897, -12.773], [1.996, 1.402, -12.822], [-2.542, 4.126, -12.497], [-0.117, 3.454, -12.13], [4.633, 2.71, -10.417], [-1.581, 2.676, -10.298], [-3.063, 5.31, -10.306], [-0.005, 5.358, -10.28], [1.502, 2.753, -10.17], [-4.635, 6.285, -9.757], [-1.546, 6.297, -9.702], [3.098, 3.592, -9.661], [-3.118, 3.542, -9.628], [-0.052, 3.595, -9.592], [-4.647, 6.275, -7.809], [-1.544, 6.291, -7.791], [3.118, 3.594, -7.762], [-3.105, 3.576, -7.741], [-0.019, 3.592, -7.71], [-3.098, 5.387, -7.192], [1.557, 2.686, -7.186], [-6.196, 5.39, -7.188], [-0.008, 5.389, -7.153], [-1.559, 2.683, -7.139], [-3.104, 5.387, -5.281], [-1.555, 2.687, -5.252], [-0.004, 5.387, -5.259], [0.008, 0.003, -5.28], [1.558, 2.685, -5.275], [1.556, 0.897, -4.683], [-3.106, 3.594, -4.68], [-1.556, 6.282, -4.681], [3.11, 3.581, -4.682], [0.005, 3.587, -4.683], [1.553, 0.897, -2.781], [-3.106, 3.586, -2.781], [-1.553, 6.276, -2.781], [3.106, 3.586, -2.781], [0.0, 3.586, -2.781], [-3.106, 5.38, -2.193], [-1.553, 2.69, -2.193], [0.0, 5.38, -2.193], [0.0, 0.0, -2.193], [1.553, 2.69, -2.193], [-3.106, 5.38, -0.294], [-1.553, 2.69, -0.294], [0.0, 5.38, -0.294], [0.0, 0.0, -0.294], [1.553, 2.69, -0.294], [1.553, 0.897, 0.294], [-3.106, 3.586, 0.294], [-1.553, 6.276, 0.294], [3.106, 3.586, 0.294], [0.0, 3.586, 0.294], [1.553, 0.897, 2.193], [-3.106, 3.586, 2.193], [-1.553, 6.276, 2.193], [3.106, 3.586, 2.193], [0.0, 3.586, 2.193], [-3.106, 5.38, 2.781], [-1.553, 2.69, 2.781], [0.0, 5.38, 2.781], [0.0, 0.0, 2.781], [1.553, 2.69, 2.781], [-3.104, 5.381, 4.681], [-1.554, 2.689, 4.681], [-0.002, 5.38, 4.68], [0.004, 0.004, 4.681], [1.555, 2.69, 4.682], [1.558, 0.898, 5.277], [-3.108, 3.587, 5.271], [-1.552, 6.281, 5.271], [3.108, 3.585, 5.273], [-0.002, 3.586, 5.268], [-0.013, 3.582, 7.166], [-3.112, 3.582, 7.172], [-1.548, 6.287, 7.171], [3.114, 3.585, 7.176], [-4.644, 6.283, 7.181], [-0.011, 5.373, 7.754], [-1.566, 2.683, 7.757], [-3.088, 5.377, 7.762], [0.018, 0.01, 7.769], [1.55, 2.703, 7.754], [-0.046, 5.331, 9.648], [-1.608, 2.662, 9.659], [-3.055, 5.351, 9.663], [1.516, 2.739, 9.649], [0.077, 0.052, 9.679], [-3.155, 3.557, 10.278], [-0.062, 3.556, 10.286], [-4.573, 6.315, 10.279], [3.131, 3.572, 10.298], [-1.527, 6.33, 10.332], [3.006, 1.852, 11.966], [-4.278, 3.756, 12.315], [-0.61, 2.722, 12.51], [-1.909, 5.396, 13.731], [1.845, 3.724, 13.873], [4.128, 2.769, 14.258], [-2.341, 3.298, 14.834], [0.062, 4.902, 14.942], [-4.18, 5.786, 15.18], [0.004, 2.416, 15.276], [-1.521, 6.577, 16.123], [2.578, 3.465, 16.715], [-3.805, 3.489, 16.885], [0.639, 1.43, 17.485], [-1.016, 3.997, 17.545], [-3.257, 5.955, 17.858], [1.476, 5.113, 18.959], [-0.796, 7.083, 19.213], [-0.879, 1.67, 19.413], [-2.659, 4.924, 20.004], [1.889, 2.196, 20.123], [-0.329, 4.172, 20.369], [-0.236, 0.572, 21.534], [-2.471, 2.598, 21.722], [-4.088, 5.206, 22.034]]}}], "notes_on_the_results": {"notes": ["the search could add or remove atoms at the chemical potentials given, as if from a reservoir, and the interface energy includes what that gained; had the two crystals been their only source, with pure elements left over, the same cells would give 1.44 J/m², or less if those elements reacted in turn"]}, "run_times": ["structure search with the learned potential PET-MAD, 7 runs (120 to 195 atoms): 496 to 1,353 s each on 16 vCPUs (AMD EPYC, Intel Xeon).", "r²SCAN relaxation in our DFT code, 4 runs (124 to 170 atoms): 136 to 254 s each on 16 vCPUs (AMD EPYC, Intel Xeon).", "r²SCAN single point in our DFT code (169 atoms): 710 s on 16 vCPUs (AMD EPYC).", "r²SCAN single point in our DFT code, 3 runs (124 to 170 atoms): 178 to 570 s each on 16 vCPUs (AMD EPYC, Intel Xeon)."]}